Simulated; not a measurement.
{"formula": "CaNiCuSi2", "space_group": "I-4m2", "property": "plasma frequency and Fermi velocity", "method": {"name": "r²SCAN", "program": "The DFT code and BoltzTraP2 26.3.1", "known_error": "In our tests on 28 metals, its plasma frequencies missed the measured ones by 13% in the median and were mostly too high, most of all in the magnets Fe and FeSn, at 1.7 and 2.6 times the measured."}, "notes": ["BoltzTraP2 interpolated the bands from 264 irreducible k-points. The sums over the Fermi surface are at 300 K, without spin–orbit coupling. The plasma frequency is Drude's, unscreened. All electrons are taken to have one mean free path λ, which isn't calculated. Correlations that make electrons heavier are left out."], "values": {"plasma_frequency_eV": 5.58, "rms_fermi_velocity_1e5_m_per_s": 6.17, "resistivity_times_mean_free_path_1e-16_ohm_m2": 10.3, "lowest_plasma_frequency_eV": 5.4, "highest_plasma_frequency_eV": 5.92, "resistivity_times_mean_free_path_along_best_axis_1e-16_ohm_m2": 9.99, "resistivity_times_mean_free_path_along_worst_axis_1e-16_ohm_m2": 10.5}, "structure": {"cell": {"a": 4.012, "c": 9.668}, "sites": [["Ca", "2a", 0, 0, 0], ["Ni", "2c", 0, 0.5, 0.25], ["Cu", "2d", 0, 0.5, 0.75], ["Si", "4e", 0, 0, 0.3738]], "relaxed_in": "r²SCAN", "starting_structure": "a calculated one from the Open Quantum Materials Database"}, "ground_state": {"method": "r²SCAN", "program": "dft", "energy_above_hull_meV_per_atom": 19, "magnetic_order": "none"}, "notes_on_the_results": {"notes": ["The plasma frequency is 5.40 eV in the ab plane and 5.92 along c, with a root mean square of 5.58. On their own k-mesh, these sums have 0.49 states per eV and atom at the Fermi level.", "The resistivity times λ is 10.5 × 10⁻¹⁶ Ω m² in the ab plane and 9.99 along c, with a harmonic mean of 10.3."]}, "run_times": {"this_property": ["r²SCAN single point with band energies, 3 runs (5 atoms, 576 k-points): from 13 s (bands at 100 k-points) to 37 s (bands at 320 k-points) on 4 vCPUs (AMD EPYC), summing to 73 s.", "BoltzTraP2, band interpolation and Boltzmann transport, 2 runs (5 atoms, 4 bands): 7 s (264 irreducible k-points) and 8 s (100 irreducible k-points) on 4 vCPUs (AMD EPYC).", "Together these used 5.9 vCPU-minutes."]}}